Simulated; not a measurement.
{"formula": "YbCo4O8", "space_group": "C2/m", "property": "a calculation that gave no result", "of": {"calculation": "a hybrid functional", "settings": {"hybrid": "HSE06"}}, "method": {"name": "a hybrid functional, for the crystal as relaxed in r²SCAN+U (U = 2.3 eV on Co)", "program": "dft"}, "notes": ["The remaining notes are on the crystal's structure and ground state.", "r²SCAN binds trivalent Yb too weakly, by about 0.6 eV for each Yb atom beyond its usual error, and divalent YbCl₂ by 0.4, in our tests against measurement. It also puts Yb's filled 4f levels too high, which narrows the gap of a compound of divalent Yb or closes it.", "Beside the open 4f shell of trivalent Ce, Eu or Yb, the gap in r²SCAN+U usually opens at the 4f levels, and was 4 to 8 times too narrow in our tests on five oxides.", "r²SCAN+U can choose the wrong magnetic order, or give one to a crystal that really has none.", "With a U, an order of the d orbitals can distort a crystal far more than it really does."], "caution": "The crystal's structure or ground state is in some doubt; see the notes after the results.", "structure": {"cell": {"a": 9.699, "b": 5.626, "c": 6.181, "beta": 122.75}, "sites": [["Yb", "2a", 0, 0, 0], ["Co", "2c", 0, 0, 0.5], ["Co", "2d", 0, 0.5, 0.5], ["Co", "4f", 0.25, 0.25, 0.5], ["O", "4i", 0.2258, 0, 0.6809], ["O", "4i", 0.2653, 0, 0.3071], ["O", "8j", 0.0163, 0.2457, 0.3059]], "relaxed_in": "r²SCAN+U (U = 2.3 eV on Co)", "starting_structure": "a guess, made by putting other elements into another crystal's structure, and relaxing or resizing it with learned potentials"}, "ground_state": {"method": "r²SCAN+U", "program": "dft", "energy_above_hull_meV_per_atom": 79, "magnetic_order": "ferrimagnetic", "kind_of_order_is_decided_in_this_method": false}, "notes_on_the_results": {"notes": ["The electrons did not reach self-consistency.", "The remaining notes are on the crystal's structure and ground state.", "The crystal's relaxation began in space group R-3m with 13 atoms in the primitive cell, and didn't keep that symmetry.", "The magnetic order is undecided, since the runs disagree on how the lowest states rank.", "The ground state's band edges weren't searched for again with spin–orbit coupling, so its gap with that may be too wide."]}, "run_times": {"this_calculation": ["HSE06 single point with band energies, with its SCF unconverged, 4 runs (26 atoms, 24 k-points, bands at 6 k-points, spin-polarised): 3.9 to 7.7 min each on 16 vCPUs (Intel Xeon), summing to 23 min.", "PBEsol+U single point, with its SCF unconverged, 4 runs (26 atoms, 12 k-points, spin-polarised): 2.5 to 3.5 min each on 4 vCPUs (Intel Xeon), summing to 12 min.", "PBEsol+U single point, 6 runs (26 atoms, 12 k-points, spin-polarised): 1.8 to 3.6 min each on 4 vCPUs (Intel Xeon), summing to 15 min.", "PBEsol+U search for the lowest filling of the orbitals (26 atoms, 12 k-points, spin-polarised, light settings): 10 min on 16 vCPUs (Intel Xeon).", "Together these used 11 vCPU-hours."]}}